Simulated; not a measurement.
{"formula": "NbS2Cl2", "space_group": "C2/m", "property": "a calculation that gave no result", "of": "relaxed structure and ground state", "method": {"name": "HSE06", "program": "VASP 6.6.1", "in_general": "The crystal is relaxed with density functional theory in VASP, a plane-wave PAW code, using HSE06, a hybrid functional with a quarter of exact exchange at short range, with spin. DFT starts from a learned potential's guess (PET-MAD or PET-OMat) where that lies near the starting structure, and from the starting structure too where the guess goes far. A few collinear magnetic orders are tried wherever a moment survives, and the relaxation keeps the starting symmetry unless such an order lowers it. All this is at 0 K, for perfectly ordered crystals, without zero-point energy, spin–orbit coupling, a Hubbard U or long-range dispersion forces. VASP gives the energies, forces and stresses, and our own optimiser moves the atoms and the cell, with the stress corrected for the finite cutoff."}, "notes": ["Its times may leave out other runs that it had begun."], "structure": {"relaxed_in": null, "starting_structure": "a measured one from the Crystallography Open Database", "before_relaxation": {"space_group": "C2/m", "cell": {"a": 6.278, "b": 11.091, "c": 6.693, "beta": 111.06}, "sites": [["Nb", "4g", 0, 0.1295, 0], ["S", "4i", 0.1468, 0, 0.3242], ["S", "4i", 0.3441, 0, 0.1477], ["Cl", "8j", 0.2214, 0.2077, 0.7653]]}}, "notes_on_the_results": {"notes": ["The structure did not settle into a minimum in HSE06."]}, "run_times": {"this_calculation": ["VASP, r²SCAN single point (10 atoms, 3×3×3 k-mesh, spin-polarised, light settings): 87 s on 4 vCPUs (Intel Xeon).", "The learned potential PET-OMat, finite-difference Hessian to precondition DFT's relaxation, 5 runs (10 atoms): 8 to 12 s each on 4 vCPUs, summing to 47 s.", "VASP, r²SCAN relaxation, 2 runs (10 atoms): 2.1 min (3×3×3 k-mesh, 4 steps) and 3.1 min (100 k-points, 3 steps) on 16 vCPUs (Intel Xeon).", "VASP, HSE06 relaxation, 2 runs (10 atoms): 66 min (18 k-points, 11 steps) and 78 min (12 k-points, 22 steps) on 16 vCPUs (Intel Xeon).", "VASP, HSE06 relaxation, unconverged (10 atoms, 12 k-points, 26 steps): 95 min on 16 vCPUs (AMD EPYC).", "Together these used 65 vCPU-hours."]}}